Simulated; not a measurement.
{"formula": "Zn3InGaO6", "space_group": "R3m", "property": "Seebeck coefficient against doping and temperature", "of": {"carriers": "electrons"}, "method": {"name": "Boltzmann equation at a constant relaxation time, on r²SCAN's bands with spin–orbit coupling", "program": "The DFT code and BoltzTraP2 26.3.1", "known_error": "In our only tests with gaps over 1 eV in r²SCAN, on three oxides and TiCoSb, whose gaps reach 2.2 eV, it fell short of all 14 measured coefficients, typically by a third. Our checks add no k-points between the lines that a note describes, so a value can occasionally be off by several times what they show, above all where many bands cross near an edge, as in a supercell."}, "notes": ["Each mass is that of one parabolic band with as many electrons and the same conductivity or Seebeck coefficient.", "The values without an axis are for grains of all orientations side by side.", "While one sign of carrier conducts, the coefficient depends on how the relaxation time changes with energy, and not on its length. The second set of values has scattering in proportion to the density of states, which in doped crystals missed measurements by more, nearly always falling short, and sometimes had the wrong sign.", "The highest power factor is sought among the dopings of 10¹⁷ to 10²¹ per cm³ that give the coefficient the carriers' own sign, and leave the Fermi level within 0.5 eV of the gap.", "Doping only moves the Fermi level in the static crystal's bands, which is crude at 10²¹ per cm³. Phonon drag and polarons are left out, and whether the crystal can be so doped or so heated isn't calculated.", "The remaining notes are on the crystal's structure and ground state.", "The gap of an oxide of Zn, Cd, In or tetravalent Sn in r²SCAN is often half the real one."], "caution": "Some of these results are doubtful; see the notes after them.", "structure": {"cell": {"a": 3.288, "c": 41.393}, "sites": [["Zn", "3a", 0, 0, 0], ["Zn", "3a", 0, 0, 0.1243], ["Zn", "3a", 0, 0, 0.5197], ["In", "3a", 0, 0, 0.2599], ["Ga", "3a", 0, 0, 0.3955], ["O", "3a", 0, 0, 0.0624], ["O", "3a", 0, 0, 0.1719], ["O", "3a", 0, 0, 0.3481], ["O", "3a", 0, 0, 0.4431], ["O", "3a", 0, 0, 0.5671], ["O", "3a", 0, 0, 0.9528]], "relaxed_in": "r²SCAN", "starting_structure": "a calculated one from the Materials Project"}, "values": {"net_doping_per_cm3": [1e+18, 1e+19, 1e+20, 1e+21], "seebeck_coefficient_microvolt_per_K": {"300 K": [-302, -127, -34, null], "600 K": [-393, -204, -67, null], "900 K": [-448, -254, -96, null]}, "seebeck_coefficient_with_scattering_by_density_of_states_microvolt_per_K": {"300 K": [-256, -91, -16, null], "600 K": [-342, -157, -35, null], "900 K": [-394, -202, -55, null]}, "seebeck_coefficient_by_axis_microvolt_per_K": {"a": {"300 K": [-302, -127, -34, null], "600 K": [-393, -204, -67, null], "900 K": [-448, -255, -98, null]}, "c": {"300 K": [-302, -127, -34, null], "600 K": [-393, -204, -66, null], "900 K": [-446, -253, -92, null]}}, "conductivity_over_relaxation_time_1e18_per_ohm_m_s": {"300 K": [0.12, 1.2, 10, null], "600 K": [0.12, 1.1, 9.9, null], "900 K": [0.11, 1.1, 9.7, null]}, "conductivity_over_relaxation_time_by_axis_1e18_per_ohm_m_s": {"a": {"300 K": [0.12, 1.2, 10, null], "600 K": [0.11, 1.1, 9.8, null], "900 K": [0.11, 1.1, 9.6, null]}, "c": {"300 K": [0.12, 1.2, 10, null], "600 K": [0.12, 1.2, 10, null], "900 K": [0.11, 1.1, 9.8, null]}}, "undoped_seebeck_coefficient_microvolt_per_K": {"900 K": -731}, "undoped_seebeck_coefficient_with_scattering_by_density_of_states_microvolt_per_K": {"900 K": -849}, "undoped_seebeck_coefficient_by_axis_microvolt_per_K": {"a": {"900 K": -653}, "c": {"900 K": -905}}, "undoped_conductivity_over_relaxation_time_1e18_per_ohm_m_s": {"900 K": 0.00057}, "undoped_conductivity_over_relaxation_time_by_axis_1e18_per_ohm_m_s": {"a": {"900 K": 0.00059}, "c": {"900 K": 0.00053}}, "undoped_carriers_of_each_sign_per_cm3": {"900 K": 4700000000000000.0}, "fermi_level_above_the_conduction_band_bottom_eV": {"300 K": [-0.02, 0.07, 0.31, null], "600 K": [-0.1, 0.03, 0.3, null], "900 K": [-0.21, -0.02, 0.29, null]}, "conductivity_mass_in_electron_masses": {"300 K": [0.23, 0.24, 0.28, null], "600 K": [0.24, 0.25, 0.28, null], "900 K": [0.26, 0.26, 0.29, null]}, "seebeck_mass_in_electron_masses": {"300 K": [0.22, 0.23, 0.24, null], "600 K": [0.23, 0.23, 0.25, null], "900 K": [0.23, 0.23, 0.25, null]}, "highest_power_factor_over_relaxation_time_1e10_W_per_m_K2_s": {"300 K": 1.9, "600 K": 5.3, "900 K": 9.5}, "doping_at_that_power_factor_per_cm3": {"300 K": 9e+18, "600 K": 3e+19, "900 K": 5e+19}, "seebeck_coefficient_at_that_power_factor_microvolt_per_K": {"300 K": -135, "600 K": -134, "900 K": -136}, "gap_of_these_bands_eV": 1.54}, "ground_state": {"method": "r²SCAN", "program": "dft", "energy_above_hull_meV_per_atom": 14, "magnetic_order": "none"}, "notes_on_the_results": {"notes": ["The bands have a gap of 1.54 eV, against a gap of 1.56 eV without spin–orbit coupling.", "The sums count the calculated bands' states within 1.2 eV of the band edges, with BoltzTraP2's limit on the Fermi function's argument (fd._FD_XMAX) set to 60. For the second set, our script finds the mean squared velocity at each energy in bins of 0.005 meV, on up to eight randomly shifted k-meshes.", "BoltzTraP2 interpolated the bands from 798 k-points that symmetry leaves distinct, and misses further points near the edges by about 1 meV. The crystal's lattice planes lie up to 13.8 Å apart, so each k-point near a band edge was put on a line of 16 across the zone, at right angles to those planes. As a check, the sums were repeated with lines of half as many, and with a Fourier series that is smoother from one line to the next, each time with other random shifts. That changes the given tables of Seebeck coefficients and conductivities by 2% or less, with a coefficient's size taken as at least 86 μV/K and at most 500.", "The undoped values hang on the gap, and the coefficient above all on the assumption that electrons and holes have the same relaxation time. At 900 K they hold only for a perfect crystal, since a real one's defects can outnumber so few carriers. At 300 and 600 K so few carriers cross the gap that they aren't given.", "A null Seebeck coefficient at one doping is where the Fermi level would lie over 0.5 eV beyond the gap, which wasn't calculated."]}, "run_times": {"this_property": ["r²SCAN+SOC single point with band energies, 3 runs (11 atoms, 100 k-points): from 12 s (bands at 18 k-points) to 16 s (bands at 40 k-points) on 16 vCPUs (AMD EPYC), summing to 41 s.", "r²SCAN+SOC single point with band energies, 3 runs (11 atoms, 100 k-points): from 2.1 min (bands at 242 k-points) to 6.9 min (bands at 243 k-points) on 4 vCPUs (Intel Xeon), summing to 12 min.", "BoltzTraP2, band interpolation and Boltzmann transport, 3 runs (11 atoms, 22 bands): from 23 s (406 irreducible k-points) to 50 s (798 irreducible k-points) on 4 vCPUs (AMD EPYC), summing to 1.9 min.", "Together these used 65 vCPU-minutes."]}}